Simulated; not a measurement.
{"formula": "Co2PdZn8", "space_group": "Immm", "property": "electric field gradients and quadrupole couplings", "method": {"name": "r²SCAN", "program": "our DFT code", "known_error": "In our tests on 74 crystals, none a known magnet or with a U, 83 quadrupole couplings lay typically 10% from the measured ones, but small ones can be far off, and in four salts with nearly degenerate d orbitals Fe's Mössbauer splittings were mostly 1.6 to 3 times too large."}, "notes": ["The gradients are for atoms at rest. Vzz is the tensor's principal value of largest size. A coupling is the size of eQVzz/h, for the isotope's tabulated quadrupole moment Q (Stone, IAEA, INDC(NDS)-0833, 2021). A site's number counts its element's sites in the structure's order.", "The gradient at Pd is what is left of large parts that cancel. In our repeats of gradients over 0.3 × 10²¹ V/m² that passed our other checks, our DFT code's and VASP's sizes differed by over a quarter at 3 of 36 sites of Pd and 12 of 55 of Pt.", "The gradients are those of the magnetic state, whose order, uneven filling of the orbitals or slight distortion can give a site a gradient or an asymmetry that the structure's symmetry forbids. Where it makes a site's atoms differ, the largest is given. An NQR line leaves out the hyperfine field of that order, which would split it.", "The remaining notes are on the crystal's structure and ground state.", "r²SCAN puts the magnetic metals Cr, Fe and Co too low in energy beside many of their compounds, so one that has been made can seem unstable, most of all where that element is among its competing phases.", "r²SCAN can give a metal moments that are too large, or that the real one lacks, and can choose the wrong order."], "caution": "Some of these results are doubtful; see the notes after them.", "structure": {"cell": {"a": 4.022, "b": 6.465, "c": 11.48}, "sites": [["Co", "4i", 0, 0, 0.2974], ["Pd", "2a", 0, 0, 0], ["Zn", "4h", 0, 0.1923, 0.5], ["Zn", "4j", 0.5, 0, 0.1543], ["Zn", "8l", 0, 0.2947, 0.1497]], "relaxed_in": "r²SCAN", "starting_structure": "a calculated one from the Alexandria database"}, "values": {"sites": {"Co": {"Vzz_1e21_V_per_m2": 6.82, "asymmetry": 0.7, "Vzz_axis": "along b", "isotope": "59Co", "quadrupole_coupling_size_MHz": 69.2, "highest_NQR_line_MHz": 14.1}, "Pd": {"Vzz_1e21_V_per_m2": -3.13, "asymmetry": 0.09, "isotope": "105Pd", "quadrupole_coupling_size_MHz": 49.9, "highest_NQR_line_MHz": 14.9}, "Zn1": {"Vzz_1e21_V_per_m2": 2.42, "asymmetry": 0.74, "isotope": "67Zn", "quadrupole_coupling_size_MHz": 7.13, "highest_NQR_line_MHz": 1.97}, "Zn2": {"Vzz_1e21_V_per_m2": 3.68, "asymmetry": 0.28, "isotope": "67Zn", "quadrupole_coupling_size_MHz": 10.9, "highest_NQR_line_MHz": 3.21}, "Zn3": {"Vzz_1e21_V_per_m2": 3.7, "asymmetry": 0.96, "isotope": "67Zn", "quadrupole_coupling_size_MHz": 10.9, "highest_NQR_line_MHz": 2.9}}}, "ground_state": {"method": "r²SCAN", "program": "our DFT code", "energy_above_hull_meV_per_atom": 92, "magnetic_order": "antiferromagnetic"}, "notes_on_the_results": {"notes": ["By Löwdin's projections, Co's d orbitals hold 8.08 electrons, and dxy + dx²−y² − (dxz + dyz)/2 − dz² is +0.19, with z along the axis of Vzz. These counts move charge from anions to cations, so they compare only between sites with like neighbours, and to about 0.03 electron. A positive imbalance makes Vzz more positive, but uneven p orbitals, which aren't counted, often outweigh it.", "At Pd, Zn1, Zn2 and Zn3, a coarser mesh of k-points may change the gradient by up to a quarter, or by 0.04 × 10²¹ V/m² where it is small.", "Where the asymmetry is near 1, Vzz's sign and axis say little."]}, "run_times": {"this_property": ["Our DFT code, r²SCAN single point with electric field gradients, 2 runs (22 atoms, spin-polarised): 3.3 min (324 k-points) and 6.2 min (700 k-points) on 16 vCPUs (AMD EPYC).", "Our DFT code, r²SCAN single point (22 atoms, 320 k-points, spin-polarised): 4.3 min on 16 vCPUs (AMD EPYC).", "Together these used 3.7 vCPU-hours."]}}